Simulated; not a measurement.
{"conductor": "Al3Sc (L12)", "boundary": "Σ5 (310)[001] symmetric tilt boundary", "disorientation_deg": 36.9, "guest": "Cl in place of Al", "series": ["The resistance that guests add to the Σ5 (310)[001] symmetric tilt boundary of Al3Sc (L12)", "The resistance that Cl adds to conductors' grain boundaries"], "method": "Landauer transmission at zero bias between two semi-infinite perfect crystals, from plane-wave PAW DFT in our DFT code, in r²SCAN, PBEsol and LAK (the meta-GGA of Lebeda, Aschebrock and Kümmel), all on one structure. The junction's potential comes from a slab of 156 atoms, with about 15 Å or more of each crystal, k-points that span 38 Å or more, a Gaussian smearing of 0.1 eV and no search for lower electronic states. Each crystal's potential comes from a bulk run of its own. The plane waves fade out smoothly around 360 eV in r²SCAN, 390 eV in PBEsol and 570 eV in LAK. The conductance per area, G, is averaged over the electrons' energies at 300 K, with the atoms at rest, and is summed over 585 inequivalent k-points in r²SCAN, which the program refined. With G₁ and G₂ the perfect crystals' ballistic conductances, the specific resistance is 1/G − (1/G₁ + 1/G₂)/2, a formula that takes the arriving electrons' directions to be randomised. 1 fΩ m² is 10⁻¹⁵ Ω m². Those sizes and methods are of the cell with 1.89 guests per nm². The clean boundary has the same cutoffs, in its own repeat.", "structure_found_by": "The clean boundary is flat, ordered and at 0 K. 14,203 trials on interatomic potentials, ranked by the learned potential PET-MAD, proposed its forms, at the crystal's own composition. r²SCAN relaxed the best in a periodic bicrystal, whose boundaries are about 15 Å apart, and this is the lowest that ended soundly, or the simplest that ties with it. It was then set between two perfect crystals at r²SCAN's lattice, which were held at the offset of that bicrystal's grains, and r²SCAN relaxed the 21 Å between them again, in a slab with about 7 Å or more of each. At 0.95 guests per nm², a learned potential proposed the guest's sites, r²SCAN relaxed 7 of them, and the lowest sound one was taken. Each denser cell starts from that site in a smaller repeat, with no new search, so it needn't be the lowest form at its coverage, and whether it would form wasn't calculated. Every cell was relaxed as a bicrystal with guests at one of its two boundaries, whose grains could part and slide, and then between perfect crystals as the clean one was. The guests are an ordered array, and not a random one. The dilute guest had no moment over 0.1 μB, so no cell has spin.", "tests": "On 15 ordered grain boundaries in 11 conductors, 25 Å of each crystal in the slab changed the resistance by at most 0.5%. Relaxing a region about 10 Å thicker around each of those boundaries changed its resistance by at most 2%. As a second code, SIESTA with TBtrans repeated 200 of our smaller ordered boundaries in PBEsol, on the same structures and by the same formula. Of those, 95 had a guest, and 183 were drawn at random. It gave no result on 2 more. Our DFT code's whole resistance differed from SIESTA's by a median 1.3%, and by at most 20%. In seven null tests, in which the guest was the host's own atom in a shaken supercell, the resistance came within 1.5% of the clean boundary's, and our margin for a real change is twice that. Without the refined run, what the guests add in the main method moved by a median 0.2% of the clean boundary's resistance, and by at most 3%, in 51 cells of 19 cases. A null test at copper's coherent twin was then 3.6% off, so without that run the margin is 7% at a boundary that reflects under a tenth.", "lab_check": "We found no usable measurement of what a known amount of an impurity adds to a boundary's resistance. On elemental metals' clean boundaries this method missed its lab check, as in earlier studies, since real polycrystals resisted up to several times as much.", "the_dilute_site": {"about": "In r²SCAN, PBEsol and RPBE, on r²SCAN's structures, scaled to each method's lattice, at a fixed length and at 0 K. A negative energy favours the boundary over the guest's lowest such site in the bulk. In 20 tests, twice the area moved such an energy by about 0.04 eV on average (3 to 6% of the mean size), and by 0.2 eV at most. The lab check above isn't of these energies.", "sort": "in place of Al", "distance_from_the_boundary's_plane_A": 0.16, "segregation_energy_eV": {"r²SCAN": -2.08, "PBEsol": -1.9, "RPBE": -1.76}}, "by_coverage": [{"guests_per_nm2": 0.95, "guests'_spacing_along_their_rows_and_between_those_A": [8.2, 12.9], "doubts": ["Some of these results are doubtful; see the notes after them."], "results": {"r²SCAN": {"specific_resistance_fOhm_m2": 1.78, "conductance_per_fOhm_m2": 0.2856, "perfect_crystal's_ballistic_conductance_per_fOhm_m2": 0.579, "percent_of_channels_reflected": 50.7, "program's_estimate_of_the_k_sum's_error_in_the_conductance_percent": 0.8}, "PBEsol": {"specific_resistance_fOhm_m2": 1.74, "conductance_per_fOhm_m2": 0.2888, "perfect_crystal's_ballistic_conductance_per_fOhm_m2": 0.582, "percent_of_channels_reflected": 50.3, "program's_estimate_of_the_k_sum's_error_in_the_conductance_percent": 0.7}, "LAK": {"specific_resistance_fOhm_m2": 1.8, "conductance_per_fOhm_m2": 0.2835, "perfect_crystal's_ballistic_conductance_per_fOhm_m2": 0.578, "percent_of_channels_reflected": 50.9, "program's_estimate_of_the_k_sum's_error_in_the_conductance_percent": 0.8}}, "clean_boundary's_specific_resistance_fOhm_m2": {"r²SCAN": 1.79, "PBEsol": 1.76, "LAK": 1.81}, "added_resistance_fOhm_m2": {"r²SCAN": -0.02, "PBEsol": -0.02, "LAK": -0.01}, "added_as_percent_of_the_clean": {"r²SCAN": -1, "PBEsol": -1, "LAK": -1}, "agreement": "The change is within our margin of 3% in every method.", "in_r²SCAN": {"guest's_neighbours_within_1.25_times_its_shortest_bonds_A": {"Al": [2.24, 2.8, 2.96], "Sc": [2.58, 2.58]}, "widening_over_the_clean_boundary_A": 0.06, "grains'_slide_from_the_start_A": 0.02, "largest_change_in_a_distance_under_3.5_A_from_the_start_A": 0.02, "guest's_Bader_charge_e": "left out, as the program doubted its basins"}, "notes_on_the_results": {"doubts": ["In r²SCAN and PBEsol and LAK this cell or the clean one lacks the second, refined self-consistent run, so their difference is less sure."]}}, {"guests_per_nm2": 1.89, "guests'_spacing_along_their_rows_and_between_those_A": [4.1, 12.9], "doubts": ["Some of these results are doubtful; see the notes after them."], "results": {"r²SCAN": {"specific_resistance_fOhm_m2": 1.8, "conductance_per_fOhm_m2": 0.2831, "perfect_crystal's_ballistic_conductance_per_fOhm_m2": 0.578, "percent_of_channels_reflected": 51.0, "program's_estimate_of_the_k_sum's_error_in_the_conductance_percent": 0.6}, "PBEsol": {"specific_resistance_fOhm_m2": 1.77, "conductance_per_fOhm_m2": 0.2862, "perfect_crystal's_ballistic_conductance_per_fOhm_m2": 0.581, "percent_of_channels_reflected": 50.7, "program's_estimate_of_the_k_sum's_error_in_the_conductance_percent": 0.6}, "LAK": {"specific_resistance_fOhm_m2": 1.83, "conductance_per_fOhm_m2": 0.2803, "perfect_crystal's_ballistic_conductance_per_fOhm_m2": 0.577, "percent_of_channels_reflected": 51.4, "program's_estimate_of_the_k_sum's_error_in_the_conductance_percent": 0.6}}, "clean_boundary's_specific_resistance_fOhm_m2": {"r²SCAN": 1.79, "PBEsol": 1.76, "LAK": 1.81}, "added_resistance_fOhm_m2": {"r²SCAN": 0.01, "PBEsol": 0.01, "LAK": 0.02}, "added_as_percent_of_the_clean": {"r²SCAN": 1, "PBEsol": 1, "LAK": 1}, "agreement": "The change is within our margin of 3% in every method.", "in_r²SCAN": {"guest's_neighbours_within_1.25_times_its_shortest_bonds_A": {"Al": [2.25, 2.83, 2.93], "Sc": [2.58, 2.58]}, "widening_over_the_clean_boundary_A": 0.11, "grains'_slide_from_the_start_A": 0.08, "largest_change_in_a_distance_under_3.5_A_from_the_start_A": 0.14, "guest's_Bader_charge_e": "left out, as the program doubted its basins"}, "notes_on_the_results": {"doubts": ["In r²SCAN and PBEsol and LAK this cell or the clean one lacks the second, refined self-consistent run, so their difference is less sure."]}}], "the_boundary": {"about": "In r²SCAN, for the clean boundary in the periodic bicrystal. A bond joins unlike atoms within 3.61 Å. An atom is disturbed if its neighbours lie, as a root mean square, over a tenth of the shortest bond from their places in either grain.", "lattice_constants_A": [4.087, 4.087, 4.087], "energy_J_m2": 0.948, "excess_volume_A3_per_A2": 0.36, "repeat's_area_A2": 52.8, "the_boundary's_plane_is": "no mirror or glide plane", "disturbed_atoms_per_nm2": 36.0, "net_bonds_missing_per_nm2": 7.6, "shortest_distances_A": {"bicrystal": {"Al–Al": 2.54, "Al–Sc": 2.85, "Sc–Sc": 3.39}, "bulk": {"Al–Al": 2.89, "Al–Sc": 2.89, "Sc–Sc": 4.09}}}, "structure_at_1.89_guests_per_nm2": {"guest's_place_among_the_atoms_between_counted_from_0": 32, "repeat_in_the_plane_A": [[4.0866, 0.0, 0.0], [0.0, 12.923, 0.0]], "lower_crystal": {"fills_the_heights_below_A": 4.191, "vectors_A": [[4.0866, 0.0, 0.0], [0.0, 12.923, 0.0], [0.0, -3.8769, 1.2923]], "atoms_A": [["Sc", 3.065, 3.498, 4.514], ["Al", 5.108, 1.559, 5.16], ["Al", 5.108, 4.144, 6.453], ["Al", 3.065, 2.205, 7.099]]}, "atoms_between_A": [["Al", 3.065, 9.958, 4.515], ["Sc", 3.065, 3.503, 4.526], ["Al", 1.022, 8.017, 5.168], ["Al", 1.022, 1.569, 5.162], ["Al", 3.065, 6.08, 5.822], ["Sc", 3.065, 12.558, 5.799], ["Al", 1.022, 4.156, 6.475], ["Al", 1.022, 10.61, 6.446], ["Al", 3.065, 2.221, 7.115], ["Sc", 3.065, 8.656, 7.116], ["Al", 1.022, 0.29, 7.729], ["Al", 1.022, 6.721, 7.762], ["Al", 3.065, 11.263, 8.346], ["Sc", 3.065, 4.793, 8.438], ["Al", 1.022, 9.284, 9.035], ["Al", 1.022, 2.863, 9.094], ["Sc", 3.065, 0.918, 9.687], ["Al", 3.065, 7.359, 9.756], ["Al", 1.022, 11.928, 10.207], ["Al", 1.022, 5.469, 10.393], ["Sc", 3.065, 9.965, 10.88], ["Al", 3.065, 3.451, 11.058], ["Al", 1.022, 1.527, 11.706], ["Al", 1.022, 8.067, 11.78], ["Al", 3.065, 12.501, 12.349], ["Sc", 3.065, 6.035, 12.395], ["Al", 1.022, 10.741, 12.579], ["Al", 1.022, 4.053, 12.748], ["Sc", 3.065, 2.23, 13.862], ["Al", 1.022, 0.206, 14.113], ["Sc", 3.065, 8.837, 14.163], ["Al", 1.022, 6.728, 14.281], ["Cl", 1.022, 10.28, 14.782], ["Al", 1.022, 4.194, 15.309], ["Al", 3.065, 6.209, 15.89], ["Al", 3.065, 12.656, 16.025], ["Sc", 1.022, 1.627, 16.61], ["Al", 1.022, 8.125, 16.617], ["Al", 3.065, 3.56, 17.086], ["Al", 3.065, 10.002, 17.251], ["Al", 1.022, 11.887, 17.804], ["Sc", 1.022, 5.483, 17.89], ["Al", 3.065, 0.968, 18.522], ["Al", 3.065, 7.426, 18.525], ["Al", 1.022, 2.902, 19.15], ["Sc", 1.022, 9.338, 19.227], ["Al", 3.065, 11.296, 19.809], ["Al", 3.065, 4.838, 19.81], ["Sc", 1.022, 0.318, 20.458], ["Al", 1.022, 6.766, 20.482], ["Al", 3.065, 2.245, 21.108], ["Al", 3.065, 8.701, 21.137], ["Al", 1.022, 10.657, 21.771], ["Sc", 1.022, 4.176, 21.749], ["Al", 3.065, 12.586, 22.409], ["Al", 3.065, 6.115, 22.407], ["Al", 1.022, 1.597, 23.055], ["Sc", 1.022, 8.062, 23.07], ["Al", 3.065, 3.534, 23.702], ["Al", 3.065, 10.001, 23.714], ["Al", 1.022, 5.465, 24.35], ["Sc", 1.022, 11.936, 24.358], ["Al", 3.065, 7.4, 25.004], ["Al", 3.065, 0.949, 24.996]], "upper_crystal": {"fills_the_heights_above_A": 25.33, "vectors_A": [[-4.0866, 0.0, 0.0], [0.0, -12.923, 0.0], [0.0, 3.8769, 1.2923]], "atoms_A": [["Sc", 1.022, 4.174, 21.776], ["Al", -1.021, 6.113, 22.422], ["Al", -1.021, 3.528, 23.715], ["Al", 1.022, 5.467, 24.361]]}}, "run_times": ["r²SCAN relaxation between two leads, in our DFT code (108 atoms): 12 s on one H200.", "r²SCAN relaxation of a bicrystal and its third vector, in our DFT code, 2 runs (88 to 176 atoms): 10 to 11 s each on one H100.", "r²SCAN relaxation of a bicrystal and its third vector, in our DFT code, 2 runs (88 to 176 atoms): 22 to 72 s each on 32 vCPUs (AMD EPYC).", "r²SCAN relaxation between two leads, in our DFT code, 2 runs (108 to 216 atoms): 14 to 16 s each on one H100.", "r²SCAN transmission in our DFT code, 3 runs (156 to 312 atoms): 77 to 244 s each on one H100.", "PBEsol transmission in our DFT code, 3 runs (156 to 312 atoms): 66 to 287 s each on one H100.", "LAK transmission in our DFT code, 3 runs (156 to 312 atoms): 126 to 491 s each on one H100."]}